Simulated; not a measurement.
{"material": "Si₀.₁₂₅Ge₀.₈₇₅/GaP₀.₆₈₇₅Sb₀.₃₁₂₅ on Ge(110)", "family": "junctions between semiconductors of different families", "design": {"substrate": "Ge", "face": "110", "first": "Si0.125Ge0.875", "second": "GaP0.6875Sb0.3125"}, "junction": "Si₀.₁₂₅Ge₀.₈₇₅/GaP₀.₆₈₇₅Sb₀.₃₁₂₅ on Ge(110)", "substrate": "Ge", "face": "110", "method": "VASP. Each layer is strained to the substrate's lattice and relaxed in r²SCAN+rVV10. Its band edges are HSE06's, plus the shift that spin–orbit coupling gives the valence edge in r²SCAN. A superlattice of the two, relaxed in r²SCAN, lines them up. An alloy's conduction edge is the centre of its lowest unfolded valley. Its valence edge comes from the centre of its cell's three top levels, split again by the standard three-band formula, with its parents' calculated splitting under this strain and the cell's own strength of spin–orbit coupling.", "check_against_measurements": {"summary": "Against 14 measured junctions between families, the barrier for holes missed by 0.38 eV on average and by up to 0.75. Ten have germanium or its tin alloy as one side, six of them from one laboratory, and all ten steps came out too large in size. Only two join a III–V to a II–VI, and both came out about 0.2 eV too small. The other two, with silicon and copper chloride, came out 0.6 eV too small, and silicon-rich layers were left out of these rules after that was seen. Ten were measured on (001), where the offset depends on the interface's make-up, and all were calculated on (110). Barriers for electrons missed by 0.34 on average, their changes were no better than predicting none, and the gaps weren't scored.", "properties": {"barrier for holes": {"bar": "missed, with values 0.38 eV off on average against a bar of 0.34, though its error in a change is 0.17 where predicting no change has 0.49", "least_change_taken_as_resolved": "0.65 eV"}}, "failed": {"barrier for electrons": "an error in a change of 0.34 eV, against a bar of 0.17 and 0.33 for predicting no change"}}, "limits": "The atoms are at rest and the interfaces abrupt. Each layer is taken as coherent and uniform, whether or not it could be grown so. This method's gaps are mostly too small, by up to about 0.3 eV in cubic III–V compounds, 0.5 in cubic II–VI ones and 0.9 in ZnO, so it can close a narrow gap that is really open. Real interfaces between families mix and dope each other, which is left out. Against the centre of the top levels in cells of 256 atoms, in r²SCAN without spin–orbit coupling, an alloy's valence edge was mostly within 0.04 eV, but up to 0.12 too low in alloys of very unlike anions, whose highest, partly localised level lay up to 0.18 above it. The small cell also mixes the valleys, so the conduction edge can lie 0.3 eV above the cell's lowest level, and is then uncertain by about 0.1.", "definition": "A barrier is the step in energy that a carrier meets in passing from the first layer into the second, as the mean of the superlattice's two interfaces. For electrons it is the second layer's conduction edge less the first's, and for holes the first layer's valence edge less the second's.", "barriers_eV": {"HSE06": {"electrons": 0.374, "holes": 0.386}, "HSE06 with spin–orbit coupling": {"electrons": 0.374, "holes": 0.335}}, "alignment_as_calculated": "of type I, with both carriers in the first layer, though its smaller barrier is near enough to zero for the method's error to change the type", "first_layer": {"material": "Si0.125Ge0.875", "cell": "one special quasirandom structure of 32 atoms", "unstrained_a_by_Vegards_law_A": 5.623, "mean_strain_in_plane_percent": 0.48, "strain_along_growth_axis_percent": -0.28, "mean_tensile_stress_in_plane_GPa": 0.9, "mean_bond_lengths_A": {"Ge–Ge": 2.45, "Si–Ge": 2.412, "Si–Si": 2.372}, "band_gap_eV": {"HSE06": 0.837, "HSE06 with spin–orbit coupling": 0.767}, "HSE06_valleys_above_conduction_edge_eV": {"L": [0.02, 0.0, 0.09, 0.09], "Δ": [0.16, 0.16, 0.18], "X": [0.32, 0.29, 0.28], "Γ": [0.31]}, "splitting_of_top_two_valence_bands_from_its_parents_under_this_strain_eV": 0.04, "small_cells_own_highest_level_above_the_valence_edge_eV": 0.006, "structure_before_relaxing": {"cell_A": [[7.99, 0.0, 0.0], [0.0, 11.3, 0.0], [0.0, 0.0, 7.929]], "symbols": ["Si", "Si", "Ge", "Ge", "Ge", "Ge", "Ge", "Si", "Ge", "Ge", "Ge", "Ge", "Ge", "Ge", "Ge", "Si", "Ge", "Ge", "Ge", "Ge", "Ge", "Ge", "Ge", "Ge", "Ge", "Ge", "Ge", "Ge", "Ge", "Ge", "Ge", "Ge"], "positions_A": [[0.0, 0.0, 0.991], [0.0, 1.412, 2.973], [1.998, 2.825, 2.973], [1.998, 4.238, 0.991], [0.0, 0.0, 4.956], [0.0, 1.412, 6.938], [1.998, 2.825, 6.938], [1.998, 4.238, 4.956], [0.0, 5.65, 0.991], [0.0, 7.062, 2.973], [1.998, 8.475, 2.973], [1.998, 9.888, 0.991], [0.0, 5.65, 4.956], [0.0, 7.062, 6.938], [1.998, 8.475, 6.938], [1.998, 9.888, 4.956], [3.995, 0.0, 0.991], [3.995, 1.412, 2.973], [5.993, 2.825, 2.973], [5.993, 4.238, 0.991], [3.995, 0.0, 4.956], [3.995, 1.412, 6.938], [5.993, 2.825, 6.938], [5.993, 4.238, 4.956], [3.995, 5.65, 0.991], [3.995, 7.062, 2.973], [5.993, 8.475, 2.973], [5.993, 9.888, 0.991], [3.995, 5.65, 4.956], [3.995, 7.062, 6.938], [5.993, 8.475, 6.938], [5.993, 9.888, 4.956]]}, "structure_after_relaxing": {"cell_A": [[7.99, 0.0, 0.0], [0.0, 11.3, 0.0], [0.0, 0.0, 7.93]], "symbols": ["Si", "Si", "Ge", "Ge", "Ge", "Ge", "Ge", "Si", "Ge", "Ge", "Ge", "Ge", "Ge", "Ge", "Ge", "Si", "Ge", "Ge", "Ge", "Ge", "Ge", "Ge", "Ge", "Ge", "Ge", "Ge", "Ge", "Ge", "Ge", "Ge", "Ge", "Ge"], "positions_A": [[0.005, 0.026, 1.017], [0.008, 1.393, 2.956], [1.965, 2.816, 2.996], [1.993, 4.234, 0.995], [0.028, -0.003, 4.929], [0.009, 1.393, 6.957], [1.991, 2.84, 6.915], [1.989, 4.227, 4.951], [0.005, 5.654, 0.991], [0.009, 7.066, 2.982], [1.994, 8.502, 2.997], [1.966, 9.92, 0.996], [0.028, 5.624, 4.956], [0.009, 7.066, 6.93], [1.989, 8.508, 6.917], [1.993, 9.896, 4.952], [3.99, 0.004, 0.992], [3.986, 1.416, 2.982], [6.024, 2.786, 2.974], [5.997, 4.233, 0.995], [3.967, -0.025, 4.956], [3.985, 1.416, 6.931], [5.997, 2.809, 6.938], [6.002, 4.227, 4.952], [3.99, 5.648, 0.995], [3.986, 7.071, 2.978], [5.997, 8.472, 2.975], [6.024, 9.919, 0.996], [3.968, 5.618, 4.952], [3.986, 7.072, 6.934], [6.002, 8.478, 6.939], [5.997, 9.896, 4.953]]}}, "second_layer": {"material": "GaP0.6875Sb0.3125", "cell": "one special quasirandom structure of 32 atoms", "unstrained_a_by_Vegards_law_A": 5.646, "mean_strain_in_plane_percent": 0.07, "strain_along_growth_axis_percent": -0.04, "mean_tensile_stress_in_plane_GPa": 0.2, "mean_bond_lengths_A": {"Ga–P": 2.389, "Ga–Sb": 2.582}, "band_gap_eV": {"HSE06": 1.598, "HSE06 with spin–orbit coupling": 1.476}, "HSE06_valleys_above_conduction_edge_eV": {"Δ": [0.08, 0.08, 0.0], "L": [0.03, 0.02, 0.02, 0.04], "X": [0.15, 0.16, 0.06], "Γ": [0.09]}, "splitting_of_top_two_valence_bands_from_its_parents_under_this_strain_eV": 0.005, "small_cells_own_highest_level_above_the_valence_edge_eV": 0.096, "structure_before_relaxing": {"cell_A": [[7.99, 0.0, 0.0], [0.0, 11.3, 0.0], [0.0, 0.0, 7.981]], "symbols": ["Ga", "P", "Ga", "P", "Ga", "Sb", "Ga", "P", "Ga", "P", "Ga", "P", "Ga", "P", "Ga", "Sb", "Ga", "P", "Ga", "P", "Ga", "P", "Ga", "P", "Ga", "P", "Ga", "Sb", "Ga", "Sb", "Ga", "Sb"], "positions_A": [[0.0, 0.0, 0.998], [0.0, 1.412, 2.993], [1.998, 2.825, 2.993], [1.998, 4.238, 0.998], [0.0, 0.0, 4.988], [0.0, 1.412, 6.984], [1.998, 2.825, 6.984], [1.998, 4.238, 4.988], [0.0, 5.65, 0.998], [0.0, 7.062, 2.993], [1.998, 8.475, 2.993], [1.998, 9.888, 0.998], [0.0, 5.65, 4.988], [0.0, 7.062, 6.984], [1.998, 8.475, 6.984], [1.998, 9.888, 4.988], [3.995, 0.0, 0.998], [3.995, 1.412, 2.993], [5.993, 2.825, 2.993], [5.993, 4.238, 0.998], [3.995, 0.0, 4.988], [3.995, 1.412, 6.984], [5.993, 2.825, 6.984], [5.993, 4.238, 4.988], [3.995, 5.65, 0.998], [3.995, 7.062, 2.993], [5.993, 8.475, 2.993], [5.993, 9.888, 0.998], [3.995, 5.65, 4.988], [3.995, 7.062, 6.984], [5.993, 8.475, 6.984], [5.993, 9.888, 4.988]]}, "structure_after_relaxing": {"cell_A": [[7.99, 0.0, 0.0], [0.0, 11.3, 0.0], [0.0, 0.0, 7.981]], "symbols": ["Ga", "P", "Ga", "P", "Ga", "Sb", "Ga", "P", "Ga", "P", "Ga", "P", "Ga", "P", "Ga", "Sb", "Ga", "P", "Ga", "P", "Ga", "P", "Ga", "P", "Ga", "P", "Ga", "Sb", "Ga", "Sb", "Ga", "Sb"], "positions_A": [[0.13, 0.018, 1.161], [0.021, 1.548, 2.939], [1.99, 2.869, 2.983], [2.001, 4.236, 1.031], [-0.007, 0.16, 4.787], [0.01, 1.487, 6.996], [2.102, 2.992, 6.98], [2.002, 4.231, 4.943], [0.004, 5.578, 1.013], [0.019, 6.948, 2.975], [2.014, 8.328, 2.891], [2.001, 9.886, 1.071], [0.03, 5.604, 4.979], [0.052, 6.943, 7.012], [1.865, 8.491, 7.134], [1.996, 9.897, 4.961], [3.873, 0.114, 1.01], [3.973, 1.522, 2.978], [5.999, 2.849, 2.965], [5.987, 4.243, 1.035], [3.985, 0.25, 5.005], [3.964, 1.542, 7.018], [5.871, 2.963, 7.009], [5.988, 4.236, 4.951], [3.992, 5.509, 1.125], [3.962, 6.934, 2.965], [5.962, 8.189, 2.985], [5.99, 9.877, 1.046], [3.972, 5.534, 4.845], [3.984, 6.986, 6.994], [6.173, 8.351, 6.98], [5.98, 9.886, 4.931]]}}, "superlattice_before_relaxing": {"cell_A": [[7.99, 0.0, 0.0], [0.0, 11.3, 0.0], [0.0, 0.0, 31.822]], "symbols": ["Si", "Si", "Ge", "Ge", "Ge", "Ge", "Ge", "Si", "Ge", "Ge", "Ge", "Ge", "Ge", "Ge", "Ge", "Si", "Ge", "Ge", "Ge", "Ge", "Ge", "Ge", "Ge", "Ge", "Ge", "Ge", "Ge", "Ge", "Ge", "Ge", "Ge", "Ge", "Si", "Si", "Ge", "Ge", "Ge", "Ge", "Ge", "Si", "Ge", "Ge", "Ge", "Ge", "Ge", "Ge", "Ge", "Si", "Ge", "Ge", "Ge", "Ge", "Ge", "Ge", "Ge", "Ge", "Ge", "Ge", "Ge", "Ge", "Ge", "Ge", "Ge", "Ge", "Ga", "P", "Ga", "P", "Ga", "Sb", "Ga", "P", "Ga", "P", "Ga", "P", "Ga", "P", "Ga", "Sb", "Ga", "P", "Ga", "P", "Ga", "P", "Ga", "P", "Ga", "P", "Ga", "Sb", "Ga", "Sb", "Ga", "Sb", "Ga", "P", "Ga", "P", "Ga", "Sb", "Ga", "P", "Ga", "P", "Ga", "P", "Ga", "P", "Ga", "Sb", "Ga", "P", "Ga", "P", "Ga", "P", "Ga", "P", "Ga", "P", "Ga", "Sb", "Ga", "Sb", "Ga", "Sb"], "positions_A": [[0.005, 0.026, 1.017], [0.008, 1.393, 2.956], [1.965, 2.816, 2.996], [1.993, 4.234, 0.995], [0.028, 11.297, 4.929], [0.009, 1.393, 6.957], [1.991, 2.84, 6.915], [1.989, 4.227, 4.951], [0.005, 5.654, 0.991], [0.009, 7.066, 2.982], [1.994, 8.502, 2.997], [1.966, 9.92, 0.996], [0.028, 5.624, 4.956], [0.009, 7.066, 6.93], [1.989, 8.508, 6.917], [1.993, 9.896, 4.952], [3.99, 0.004, 0.992], [3.986, 1.416, 2.982], [6.024, 2.786, 2.974], [5.997, 4.233, 0.995], [3.967, 11.275, 4.956], [3.985, 1.416, 6.931], [5.997, 2.809, 6.938], [6.002, 4.227, 4.952], [3.99, 5.648, 0.995], [3.986, 7.071, 2.978], [5.997, 8.472, 2.975], [6.024, 9.919, 0.996], [3.968, 5.618, 4.952], [3.986, 7.072, 6.934], [6.002, 8.478, 6.939], [5.997, 9.896, 4.953], [0.005, 0.026, 8.947], [0.008, 1.393, 10.886], [1.965, 2.816, 10.926], [1.993, 4.234, 8.925], [0.028, 11.297, 12.859], [0.009, 1.393, 14.887], [1.991, 2.84, 14.845], [1.989, 4.227, 12.881], [0.005, 5.654, 8.921], [0.009, 7.066, 10.912], [1.994, 8.502, 10.927], [1.966, 9.92, 8.926], [0.028, 5.624, 12.886], [0.009, 7.066, 14.86], [1.989, 8.508, 14.847], [1.993, 9.896, 12.882], [3.99, 0.004, 8.922], [3.986, 1.416, 10.912], [6.024, 2.786, 10.904], [5.997, 4.233, 8.925], [3.967, 11.275, 12.886], [3.985, 1.416, 14.861], [5.997, 2.809, 14.868], [6.002, 4.227, 12.882], [3.99, 5.648, 8.925], [3.986, 7.071, 10.908], [5.997, 8.472, 10.905], [6.024, 9.919, 8.926], [3.968, 5.618, 12.882], [3.986, 7.072, 14.864], [6.002, 8.478, 14.869], [5.997, 9.896, 12.883], [0.13, 0.018, 17.021], [0.021, 1.548, 18.799], [1.99, 2.869, 18.843], [2.001, 4.236, 16.891], [7.984, 0.16, 20.647], [0.01, 1.487, 22.856], [2.102, 2.992, 22.84], [2.002, 4.231, 20.803], [0.004, 5.578, 16.873], [0.019, 6.948, 18.835], [2.014, 8.328, 18.751], [2.001, 9.886, 16.931], [0.03, 5.604, 20.839], [0.052, 6.943, 22.872], [1.865, 8.491, 22.994], [1.996, 9.897, 20.821], [3.873, 0.114, 16.87], [3.973, 1.522, 18.838], [5.999, 2.849, 18.825], [5.987, 4.243, 16.895], [3.985, 0.25, 20.865], [3.964, 1.542, 22.878], [5.871, 2.963, 22.869], [5.988, 4.236, 20.811], [3.992, 5.509, 16.985], [3.962, 6.934, 18.825], [5.962, 8.189, 18.845], [5.99, 9.877, 16.906], [3.972, 5.534, 20.705], [3.984, 6.986, 22.854], [6.173, 8.351, 22.84], [5.98, 9.886, 20.791], [0.13, 0.018, 25.002], [0.021, 1.548, 26.78], [1.99, 2.869, 26.824], [2.001, 4.236, 24.872], [7.984, 0.16, 28.628], [0.01, 1.487, 30.838], [2.102, 2.992, 30.821], [2.002, 4.231, 28.784], [0.004, 5.578, 24.854], [0.019, 6.948, 26.816], [2.014, 8.328, 26.732], [2.001, 9.886, 24.912], [0.03, 5.604, 28.82], [0.052, 6.943, 30.853], [1.865, 8.491, 30.976], [1.996, 9.897, 28.802], [3.873, 0.114, 24.852], [3.973, 1.522, 26.819], [5.999, 2.849, 26.806], [5.987, 4.243, 24.876], [3.985, 0.25, 28.846], [3.964, 1.542, 30.859], [5.871, 2.963, 30.85], [5.988, 4.236, 28.793], [3.992, 5.509, 24.966], [3.962, 6.934, 26.806], [5.962, 8.189, 26.827], [5.99, 9.877, 24.887], [3.972, 5.534, 28.686], [3.984, 6.986, 30.835], [6.173, 8.351, 30.821], [5.98, 9.886, 28.772]]}, "superlattice_after_relaxing": {"cell_A": [[7.99, 0.0, 0.0], [0.0, 11.3, 0.0], [0.0, 0.0, 31.822]], "symbols": ["Si", "Si", "Ge", "Ge", "Ge", "Ge", "Ge", "Si", "Ge", "Ge", "Ge", "Ge", "Ge", "Ge", "Ge", "Si", "Ge", "Ge", "Ge", "Ge", "Ge", "Ge", "Ge", "Ge", "Ge", "Ge", "Ge", "Ge", "Ge", "Ge", "Ge", "Ge", "Si", "Si", "Ge", "Ge", "Ge", "Ge", "Ge", "Si", "Ge", "Ge", "Ge", "Ge", "Ge", "Ge", "Ge", "Si", "Ge", "Ge", "Ge", "Ge", "Ge", "Ge", "Ge", "Ge", "Ge", "Ge", "Ge", "Ge", "Ge", "Ge", "Ge", "Ge", "Ga", "P", "Ga", "P", "Ga", "Sb", "Ga", "P", "Ga", "P", "Ga", "P", "Ga", "P", "Ga", "Sb", "Ga", "P", "Ga", "P", "Ga", "P", "Ga", "P", "Ga", "P", "Ga", "Sb", "Ga", "Sb", "Ga", "Sb", "Ga", "P", "Ga", "P", "Ga", "Sb", "Ga", "P", "Ga", "P", "Ga", "P", "Ga", "P", "Ga", "Sb", "Ga", "P", "Ga", "P", "Ga", "P", "Ga", "P", "Ga", "P", "Ga", "Sb", "Ga", "Sb", "Ga", "Sb"], "positions_A": [[0.001, 0.043, 1.158], [0.01, 1.464, 3.028], [1.956, 2.881, 3.011], [2.006, 4.261, 0.991], [0.028, 11.369, 4.986], [0.01, 1.475, 6.995], [1.988, 2.923, 6.939], [1.989, 4.298, 4.964], [0.004, 5.68, 0.967], [0.01, 7.167, 2.941], [2.003, 8.606, 3.045], [1.946, 9.958, 1.004], [0.029, 5.701, 4.925], [0.01, 7.133, 6.926], [1.991, 8.58, 6.961], [1.992, 9.975, 5.006], [3.993, 0.066, 0.895], [3.985, 1.484, 2.927], [6.034, 2.849, 2.979], [5.983, 4.267, 0.982], [3.968, 11.353, 4.939], [3.985, 1.499, 6.928], [6.001, 2.893, 6.967], [5.999, 4.298, 4.962], [3.991, 5.628, 1.2], [3.983, 7.173, 3.06], [5.984, 8.57, 3.026], [6.043, 9.959, 1.024], [3.965, 5.69, 4.998], [3.984, 7.139, 6.974], [5.999, 8.545, 6.964], [5.998, 9.974, 4.999], [0.004, 0.101, 8.97], [0.005, 1.46, 10.902], [1.964, 2.871, 10.96], [1.993, 4.306, 8.961], [0.03, 11.386, 12.875], [0.044, 1.451, 14.912], [1.997, 2.922, 14.866], [1.992, 4.307, 12.896], [0.007, 5.731, 8.938], [0.004, 7.143, 10.937], [1.995, 8.578, 10.98], [1.965, 9.994, 8.971], [0.04, 5.701, 12.918], [0.031, 7.06, 14.949], [1.998, 8.556, 14.881], [1.993, 9.985, 12.935], [3.991, 0.082, 8.932], [3.991, 1.482, 10.943], [6.027, 2.86, 10.962], [5.997, 4.309, 8.971], [3.968, 11.366, 12.947], [3.954, 1.453, 14.982], [5.996, 2.833, 14.945], [6.001, 4.301, 12.958], [3.988, 5.721, 8.958], [3.991, 7.151, 10.926], [5.995, 8.56, 10.901], [6.026, 9.997, 8.932], [3.956, 5.689, 12.88], [3.965, 7.056, 14.896], [5.995, 8.407, 14.727], [5.999, 9.976, 12.874], [0.15, 0.017, 16.873], [0.022, 1.478, 18.738], [1.997, 2.803, 18.829], [2.001, 4.193, 16.87], [7.988, 0.092, 20.597], [0.009, 1.406, 22.825], [2.102, 2.912, 22.819], [2.002, 4.162, 20.789], [0.004, 5.546, 16.89], [0.022, 6.853, 18.874], [2.007, 8.225, 18.705], [2.003, 9.812, 16.906], [0.028, 5.528, 20.859], [0.048, 6.882, 22.865], [1.863, 8.423, 22.946], [2.0, 9.823, 20.763], [3.855, 0.031, 16.974], [3.975, 1.458, 18.892], [5.994, 2.785, 18.82], [5.992, 4.19, 16.887], [3.985, 0.178, 20.884], [3.965, 1.466, 22.88], [5.871, 2.886, 22.84], [5.991, 4.167, 20.799], [3.993, 5.536, 16.811], [3.97, 6.84, 18.764], [5.978, 8.097, 18.798], [5.995, 9.833, 16.886], [3.976, 5.462, 20.669], [3.984, 6.921, 22.82], [6.171, 8.293, 22.812], [5.981, 9.817, 20.743], [0.13, -0.052, 24.985], [0.024, 1.474, 26.776], [1.992, 2.808, 26.789], [1.999, 4.17, 24.839], [7.984, 0.066, 28.622], [-0.01, 1.444, 30.827], [2.129, 2.917, 30.784], [1.998, 4.159, 28.754], [0.002, 5.51, 24.83], [0.023, 6.875, 26.786], [2.014, 8.256, 26.683], [1.999, 9.814, 24.866], [0.01, 5.528, 28.779], [-0.002, 6.935, 30.777], [1.831, 8.421, 30.944], [2.001, 9.808, 28.753], [3.872, 0.038, 24.83], [3.97, 1.454, 26.775], [5.997, 2.772, 26.748], [5.989, 4.172, 24.833], [3.991, 0.151, 28.768], [3.998, 1.463, 30.749], [5.855, 2.942, 30.759], [5.986, 4.164, 28.706], [3.994, 5.441, 24.938], [3.961, 6.86, 26.791], [5.967, 8.112, 26.827], [5.989, 9.804, 24.881], [3.98, 5.465, 28.685], [4.003, 6.994, 30.822], [6.167, 8.431, 30.974], [5.981, 9.798, 28.788]]}, "run_times": ["r²SCAN+rVV10 relaxation of a strained layer in VASP, 2 runs (32 atoms): 2,016 to 2,198 s each on 16 vCPUs (AMD EPYC, Intel Xeon).", "r²SCAN and HSE06 levels of a strained layer in VASP, 2 runs (32 atoms): 2,522 to 4,660 s each on 16 vCPUs (AMD EPYC).", "r²SCAN levels of a strained layer, without and with spin–orbit coupling, in VASP, 2 runs (32 atoms): 643 to 1,088 s each on 16 vCPUs (AMD EPYC, Intel Xeon).", "r²SCAN relaxation of the superlattice in VASP (128 atoms): 3,624 s on 60 vCPUs (AMD EPYC)."]}